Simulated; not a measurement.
{"formula": "Y2Sc2Sn2C", "space_group": "I4/mmm", "property": "relaxed structure and formation energy", "method": {"name": "r²SCAN", "program": "dft", "known_error": "On alloys and other crystals with few anions or none in our tests, it missed measured formation enthalpies by 0.05 eV per atom and volumes by 1.5% on average. Its competing phases and elements may have used one too. Put on one zero, their energies agreed within 0.13 meV per atom in nine of ten, but about one magnetic run in fifty ended in another state."}, "notes": ["A learned potential took the relaxation's first steps, and DFT finished it. No distortion of lower symmetry was looked for, except any that an order of spins or orbitals brings, so the crystal may be unstable against one.", "The values with spin–orbit coupling rest on a further run, with no atom moved. All the others leave it out.", "The hull is built from a list of measured and predicted phases of these elements, in the same method. Most of those were relaxed by a learned potential and then loosely by DFT, which in a few left the potential's cell as it was.", "In our tests the cohesive energies of 22 transition metals missed by 0.4 eV per atom on average, and a compound carries its elements' errors in proportion.", "Our list of phases has no other structure of this formula, so none was compared.", "r²SCAN puts grey tin, the reference for Sn, about 0.1 eV per atom too far below white tin, the metal (against the real difference in Mehl et al., arXiv:2010.07168). So a metal's formation energy can be about 0.1 eV too high for each Sn atom, as our fit to measured intermetallics also finds, with a wide scatter. That changes its energy above the hull only where elemental Sn is a competing phase."], "caution": "Some of these results are doubtful; see the notes after them.", "values": {"formation_energy_eV_per_atom": -0.966, "energy_above_hull_meV_per_atom": 0, "cohesive_energy_eV_per_atom": 5.31, "band_gap_eV": 0.0, "states_at_fermi_level_per_eV_per_atom": 0.04, "unenhanced_sommerfeld_coefficient_mJ_per_K2_per_mol_of_atoms": 0.1, "density_g_per_cm3": 5.32, "volume_Å3_per_atom": 23.05, "magnetic_order": "none", "formation_energy_with_spin_orbit_eV_per_atom": -0.967, "band_gap_with_spin_orbit_eV": 0.0, "states_at_fermi_level_with_spin_orbit_per_eV_per_atom": 0.04, "dimensions_of_bonding": 3, "is_polar": false, "nearest_neighbours_Å": {"Sc–C": 2.26, "Y–C": 2.5, "Sc–Sn": 3.11}, "neighbours": {"Y": "1 C at 2.50 Å, 5 Sn (4 at 3.22 and 1 at 3.23 Å) and 4 Sc at 3.37 Å", "Sc": "2 C at 2.26 Å (180° apart), 4 Sn at 3.11 Å, 4 Sc at 3.20 Å and 4 Y at 3.37 Å", "Sn": "4 Sc at 3.11 Å and 5 Y (4 at 3.22 and 1 at 3.23 Å)", "C": "4 Sc at 2.26 Å and 2 Y at 2.50 Å [CSc₄Y₂ octahedron]"}, "lowest_mixture_of_other_formulas": [{"formula": "Sc3SnC", "space_group": "Pm-3m", "share_of_atoms": 0.476, "formation_energy_eV_per_atom": -0.898, "structure_is_from": "the Materials Project"}, {"formula": "Y4Sn2C", "space_group": "I4/mmm", "share_of_atoms": 0.333, "formation_energy_eV_per_atom": -0.835, "structure_is_from": "OQMD"}, {"formula": "YSn", "space_group": "Cmcm", "share_of_atoms": 0.191, "formation_energy_eV_per_atom": -0.853, "structure_is_by_analogy": true}], "energy_above_that_mixture_meV_per_atom": -97}, "structure": {"cell": {"a": 4.529, "c": 15.731}, "sites": [["Y", "4e", 0, 0, 0.1589], ["Sc", "4c", 0, 0.5, 0], ["Sn", "4e", 0, 0, 0.3642], ["C", "2a", 0, 0, 0]], "relaxed_in": "r²SCAN", "before_relaxation": {"source": "a calculated one from the Alexandria database", "space_group": "I4/mmm", "cell": {"a": 4.541, "c": 15.762}, "sites": [["Y", "4e", 0, 0, 0.1587], ["Sc", "4c", 0, 0.5, 0], ["Sn", "4e", 0, 0, 0.3641], ["C", "2a", 0, 0, 0]]}}, "notes_on_the_results": {"notes": ["The states at the Fermi level are averaged over about 0.1 eV. Its bands overlap so little that this average may be what gives it most of them, so they and the Sommerfeld coefficient are only rough.", "The formation energy is relative to hcp Y (ferromagnetic in r²SCAN, unlike the real metal; the moments lower that metal by about 40 meV per Y atom), hcp Sc (ferromagnetic in r²SCAN, unlike the real metal; the moments lower that metal by about 40 meV per Sc atom), grey Sn and graphite.", "The relaxed crystal is itself among the listed phases, one from Alexandria.", "No lower state came from starting with parallel spins.", "It has no gap, as the valence and conduction bands overlap, by at least 0.16 eV.", "With spin–orbit coupling it has no gap, as the valence and conduction bands overlap by at least 0.15 eV. Without it there is none, as they overlap by at least 0.16 eV. The two overlaps come from different k-points, so a change in them needn't all be the coupling's.", "Its bands, in r²SCAN, touch or overlap only slightly, and that functional can close a real gap."]}, "run_times": {"relaxation_and_ground_state": ["The learned potential PET-MAD, first guess at the structure, which DFT may not use (7 atoms): 10 s on 4 vCPUs (Intel Xeon).", "r²SCAN single point, 5 runs (7 atoms): from 8 s (75 k-points, spin-polarised) to 14 s (243 k-points, spin-polarised, light settings) on 4 vCPUs (AMD EPYC), summing to 57 s.", "r²SCAN relaxation (7 atoms, 243 k-points, 5 steps): 17 s on 4 vCPUs (AMD EPYC).", "r²SCAN single point with band energies, 3 runs (7 atoms, 288 k-points): from 9 s (bands at 17 k-points) to 23 s (bands at 130 k-points) on 4 vCPUs (AMD EPYC), summing to 41 s.", "r²SCAN single point with band energies (7 atoms, 288 k-points, bands at 548 k-points): 12 s on 16 vCPUs (AMD EPYC).", "r²SCAN single point with density of states (7 atoms, 147 k-points, 1,176-point k-mesh for the density of states): 11 s on 4 vCPUs (AMD EPYC).", "r²SCAN+SOC single point with density of states (7 atoms, 147 k-points, 1,176-point k-mesh for the density of states): 42 s on 16 vCPUs (AMD EPYC).", "r²SCAN+SOC single point with band energies (7 atoms, 147 k-points, bands at 11 k-points): 16 s on 4 vCPUs (AMD EPYC).", "Together these used 25 vCPU-minutes."]}}